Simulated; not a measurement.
{"formula": "Ru", "space_group": "P6_3/mmc", "property": "dilute substitutional solute", "of": {"solute": "Ta"}, "method": {"name": "r²SCAN supercell, relaxed in a fixed cell and corrected for its strain", "program": "dft", "known_error": "In pure non-magnetic metals, plain r²SCAN missed 22 measured heats of solution by 0.13 eV on average and up to 0.5, 32 changes of volume by 0.6 Å³ and up to 3.8, with transition metals' the worst, and 18 bindings with a vacancy by 0.07 eV and up to 0.2, and all three heats at saturation were 0.3 to 0.7 eV too high."}, "notes": ["One atom of Ta took the place of one of Ru in a supercell of 48 atoms that repeats every 9.4 Å, and the atoms were relaxed in the fixed cell.", "No site between the atoms was calculated. Each relaxation kept its starting symmetry, so a lower form with less would have been missed. Zero-point motion and the entropy of vibrations are left out."], "structure": {"cell": {"a": 2.704, "c": 4.261}, "sites": [["Ru", "2c", "1/3", "2/3", 0.25]], "relaxed_in": "r²SCAN", "starting_structure": "a measured one from the Crystallography Open Database"}, "values": {"replaces": "Ru", "heat_of_solution_from_its_element_eV": -0.73, "heat_of_solution_at_saturation_eV": 0.34, "change_of_volume_Å3_per_solute_atom": 4.2, "strongest_binding_with_a_neighbouring_vacancy_eV": 0.18}, "ground_state": {"method": "r²SCAN", "program": "dft", "energy_above_hull_meV_per_atom": 0, "magnetic_order": "none"}, "notes_on_the_results": {"notes": ["Its heat of solution is −0.73 eV, counted from bcc Ta (space group Im-3m), so dissolving it gives off heat. At saturation the heat is 0.34 eV, with a chemical potential, counted from the element at 0 K, of −1.07 eV for Ta, in equilibrium with solid Ta₃Ru₅ (structure by analogy). That heat depends on how stable solid Ta₃Ru₅ really is, for which only a predicted structure was used. The higher that is, the less dissolves.", "Relaxing moves the nearest atoms: 12 Ru by 0.03 Å outwards on average. By the cell's stress and the host's bulk modulus, each atom of Ta would swell the crystal by 4.2 Å³, or 31% of a mean atom's volume. For the fixed cell's strain, 0.02 eV has been taken off its energy there. The Ta has next to no moment.", "Its binding energy with a vacancy of Ru at 2.64 Å is 0.18 eV, so they attract. There the Ta moves 0.13 Å towards the empty site. With other neighbours it is 0.14 eV for Ru at 2.70 Å. Each is counted from the solute and the vacancy in cells of their own, with every cell corrected for its strain."]}, "run_times": {"this_property": ["Choice of a supercell: 3 s on 16 vCPUs (AMD EPYC).", "r²SCAN single point, 3 runs (2 atoms, 5,184 k-points): 7 to 11 s each on 4 vCPUs (AMD EPYC), summing to 25 s.", "r²SCAN single point, 10 runs: from 40 s (48 atoms, 3×3×3 k-mesh, spin-polarised) to 4.5 min (47 atoms, 6×6×6 k-mesh) on 16 vCPUs (AMD EPYC), summing to 20 min.", "r²SCAN relaxation in a fixed cell, 8 runs (3×3×3 k-mesh): from 28 s (48 atoms, 4 steps) to 77 s (47 atoms, 5 steps) on 16 vCPUs (AMD EPYC), summing to 6.3 min.", "Together these used 7.0 vCPU-hours.", "Its runs, timed or not, include those on the perfect crystal, but not any shared ones behind its elements' energies and its competing phases."]}}